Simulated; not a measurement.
{"formula": "TiZn4", "space_group": "Imma", "property": "electric field gradients and quadrupole couplings", "method": {"name": "r²SCAN", "program": "dft", "known_error": "In our tests on 74 crystals, 83 quadrupole couplings of various elements lay typically 10% from the measured ones, and within 25% four times in five, though small ones can be far off."}, "notes": ["The gradients are for atoms at rest. Vzz is the tensor's principal value of largest size. A coupling is the size of eQVzz/h, for the isotope's tabulated quadrupole moment Q (Stone, IAEA, INDC(NDS)-0833, 2021). A site's number counts its element's sites in the structure's order."], "caution": "Some of these results are doubtful; see the notes after them.", "structure": {"cell": {"a": 4.122, "b": 5.55, "c": 12.741}, "sites": [["Ti", "4e", 0, 0.25, 0.3932], ["Zn", "4a", 0, 0, 0], ["Zn", "4e", 0, 0.25, 0.61], ["Zn", "8h", 0, 0.0062, 0.1986]], "relaxed_in": "r²SCAN", "starting_structure": "a calculated one from the Alexandria database"}, "values": {"sites": {"Ti": {"Vzz_1e21_V_per_m2": -2.78, "asymmetry": 0.03, "isotope": "49Ti", "quadrupole_coupling_size_MHz": 16.6, "highest_NQR_line_MHz": 3.56}, "Zn1": {"Vzz_1e21_V_per_m2": 5.14, "asymmetry": 0.44, "Vzz_axis": "at 61° to its shortest bond (to Zn)", "isotope": "67Zn", "quadrupole_coupling_size_MHz": 15.2, "highest_NQR_line_MHz": 4.39}, "Zn2": {"Vzz_1e21_V_per_m2": -5.32, "asymmetry": 0.56, "Vzz_axis": "along b (towards a neighbouring Ti)", "isotope": "67Zn", "quadrupole_coupling_size_MHz": 15.7, "highest_NQR_line_MHz": 4.46}, "Zn3": {"Vzz_1e21_V_per_m2": 5.73, "asymmetry": 0.27, "Vzz_axis": "along b (towards a neighbouring Zn)", "isotope": "67Zn", "quadrupole_coupling_size_MHz": 16.9, "highest_NQR_line_MHz": 5.0}}}, "ground_state": {"method": "r²SCAN", "program": "dft", "energy_above_hull_meV_per_atom": 21, "magnetic_order": "none"}, "notes_on_the_results": {"notes": ["At Ti, a coarser mesh of k-points may change the gradient by up to a quarter, or by 0.04 × 10²¹ V/m² where it is small."]}, "run_times": {"this_property": ["r²SCAN single point with electric field gradients, 2 runs (10 atoms): 9 s (1,296 k-points) and 29 s (3,000 k-points) on 16 vCPUs (AMD EPYC)."]}}